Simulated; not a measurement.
{"formula": "GaP", "space_group": "F-43m", "property": "an error bar on a formation energy", "method": {"name": "BEEF-vdW's ensemble, starting from the crystal as relaxed in r²SCAN", "program": "VASP 6.6.1", "settings": {"compare": "elements"}, "run_in": "BEEF-vdW", "as_run": ["Energies in BEEF-vdW, by VASP. Each spread is one standard deviation over its ensemble of functionals, with the structures and densities held.", "The crystal was relaxed again in BEEF-vdW, and its volume grew by 4.0%."], "by_quantity": ["formation energy: BEEF-vdW, with its ensemble's spread"], "in_general": "The crystal, its elements and competing phases are relaxed in BEEF-vdW, a trained functional with an ensemble of variants (Wellendorff et al., 2012). Of our 124 nonmagnetic compounds, 65% had a measured enthalpy within one spread. BEEF-vdW's formation enthalpies were 0.18 eV per atom too shallow for insulators, 0.12 for carbides, nitrides and borides, and about right for intermetallics. The spread misses errors that all variants share, as in NiO. VASP gives the energies, their parts, forces and stresses, and ASE makes the ensemble's members from the parts. Our own scripts step the structures to their minima, take differences between phases, and work out the members' spread and shares."}, "notes": ["Energies in BEEF-vdW, by VASP. Each spread is one standard deviation over its ensemble of functionals, with the structures and densities held.", "It wasn't set against any competing phase."], "structure": {"cell": {"a": 5.451}, "sites": [["Ga", "4a", 0, 0, 0], ["P", "4c", 0.25, 0.25, 0.25]], "relaxed_in": "r²SCAN", "starting_structure": "a measured one from the Crystallography Open Database"}, "values": {"formation_energy_in_BEEF-vdW_in_eV_per_atom": -0.436, "spread_of_the_formation_energy_over_BEEF-vdW's_ensemble_in_eV_per_atom": 0.03}, "notes_on_the_results": {"notes": ["The crystal was relaxed again in BEEF-vdW, and its volume grew by 4.0%.", "Formation energy: −0.436 eV per atom, with a spread of 0.030, from α-Ga (space group Cmce) and black P (space group Cmce; measured enthalpies start from red P or else from white P, which lies higher)."], "on_the_method": {"uncertainty_of_the_calculation": {"formation energy": "0.03 eV per atom"}}}, "run_times": {"this_calculation": ["VASP, BEEF-vdW single point, 2 runs (2 atoms): 7 s (5×5×5 k-mesh, light settings) and 17 s (8×8×8 k-mesh) on 16 vCPUs (AMD EPYC).", "The learned potential PET-OMat, finite-difference Hessian to precondition DFT's relaxation (2 atoms): 6 s on 4 vCPUs (Intel Xeon).", "VASP, BEEF-vdW relaxation (2 atoms, 5×5×5 k-mesh, 3 steps): 28 s on 16 vCPUs (AMD EPYC).", "VASP, BEEF-vdW single point with its error ensemble, 3 runs: from 13 s (2 atoms, 8×8×8 k-mesh) to 2.6 min (4 atoms, 1,440 k-points) on 16 vCPUs, summing to 3.2 min.", "Together these used 66 vCPU-minutes."]}}